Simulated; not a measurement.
{"film": "amorphous Ga–Zn oxide (Ga:Zn = 1:1)", "defect": "one added H", "method": "Plane-wave PAW DFT in VASP 6.6.1, with the potentials In_d, Ga_d_GW, Zn, O and H, at 450 eV, in a periodic amorphous cell of about 72 metal atoms, made self-consistent at the one k-point (¼, ¼, ¼). Each run begins with a rough one in PBEsol, which in a charged cell gives a BRMIX warning, as it starts from neutral atoms. Every run is a single point at a structure that r²SCAN relaxed in our DFT code, in a cell that a learned potential had quenched. A defect's structure is a minimum from a search about one site. It needn't be the lowest there, nor its charge the stable one. The cell has one defect for about 100 O, and a uniform background cancels any charge. Its O are matched to the perfect film's by the least movement, which also names any vacant site, and a distance from the defect is from the nearest of that site and its H. r²SCAN and LAK are meta-GGAs, and HSE06 is a screened hybrid. A shift is a core electron's binding energy, as XPS sees it, less its element's mean in the perfect cell. An initial-state shift has no hole, and is that of the depth of r²SCAN's 1s level, for the metals too. A shift with the hole comes from the cost in total energy of taking an electron from one atom's O 1s, In 3d, Ga 2p or Zn 2p shell and out of the cell, while the valence electrons relax, without spin, and the atoms and the other core electrons are held. That cost less the 1s level's depth is set against its mean over eight O, or two atoms of that metal, drawn at random from the perfect cell, and the difference is added to the initial-state shift. A defect's cell is aligned with the perfect one on the levels of the half of the atoms that lie furthest from the defect. The atoms described are any hydroxyl's O, the nearest metal to any H on metal and, where electrons are trapped, the nearby metal or pair of metals whose spheres gain most s electrons in r²SCAN. Beside an H, those must also match the metals that hold the electrons in our DFT code. If that leaves no O or no metal, the most changed one is added, which is that within 4 Å whose 1s level the defect moves most, up or down. In, Ga and Zn count as bonded to O within 2.65, 2.35 and 2.5 Å, and to H within 2.45, 2.2 and 2.25, and H to O within 1.3.", "film's_making": "The film is modelled by 8 cubic, periodic and stoichiometric cells of 162 atoms, with no surface and no hydrogen of their own. A learned potential cooled each from a melt, at 10 K/ps from 1,900 to 700 K, at no pressure. r²SCAN relaxed the cells to zero pressure, though a cube keeps a shear stress of about 1 GPa, and aged them: it put a vacancy (neutral, and +2) or a proton at each O, or a hydride beside each metal atom, relaxed, undid that and relaxed again, and kept any form that was over 0.04 eV lower with no O–O or metal–metal bond. A wider search can still find lower ones. A sputtered or ALD film isn't made so, and its structure may differ.", "known_errors": "An initial-state shift can have the wrong sign beside a defect: in our first 450 or so defects, r²SCAN's hole added 0.4 to 1.0 eV at a hydroxyl, and took 0.3 to 1.0 eV from a metal with trapped electrons, 0.2 ± 0.1 from a hydride's metal and 0.1 ± 0.2 from an O beside a vacancy. Beside a charged defect that was alone, with no free carriers, the shifts would be roughly 0.2 eV higher for each positive charge and lower for each negative one, which can be 100% of them, and that isn't added. The few drawn atoms leave the zero of the shifts with a hole unsure by about 0.04 eV, or 8% of a shift of 0.5 eV. In five defects' cells, a cutoff of 600 eV or four k-points moved r²SCAN's shifts by at most 0.01 eV, or 2% of their mean size. Between gases, such shifts were within about 5% of those of PySCF with all electrons, though each metal had only two or three gases. No larger cell was tried, and no second code has repeated a film.", "lab_check": "Against hydroxyls' measured O 1s shifts in eight crystalline hydroxides and oxyhydroxides, r²SCAN's were 14% (0.16 eV) off on average, mostly too small, which passes our bar of 25%. LAK's and HSE06's were 12% off. In amorphous InGaZnO₄, ZnGa₂O₄ and ZnAl₂O₄, seven separations of O 1s from a metal's line, less the same in that metal's own oxide, were 92% (0.23 eV) off in r²SCAN, which misses that bar, though the sources themselves scatter by 0.1 to 0.3 eV. The shifts of metal–metal bonds in GaSe and InSe had the right sign and were 33% too small, but are too few for a test. No shift at a vacancy or a hydride was checked.", "series": "XPS shifts: added H atoms in amorphous Ga–Zn oxide (Ga:Zn = 1:1)", "cell": {"name": "cell 8, site 138", "atoms_with_no_defect": "Ga36 Zn36 O90", "side_Å": 12.65, "film's_density_g/cm³": 5.17}, "charge": "−1", "hydrogen_is": "a hydroxyl", "atoms_within_4_Å_of_the_defect_or_described_below,_by_their_numbers_in_this_cell,_xyz_in_Å": "H 162: 0.00 0.00 0.00; O 158: 0.47 0.54 0.69; O 120: -1.10 -0.86 -0.87; Zn 68: -1.04 0.43 1.98; Zn 69: 2.21 1.01 -0.53; Zn 54: 0.22 2.53 0.58; Zn 45: 0.27 -1.54 -2.13; Ga 0: -2.26 0.40 -1.55; O 118: 2.32 -0.92 -1.37; O 82: 1.39 -2.02 1.46; Zn 63: -1.92 -2.08 0.45; Ga 24: 0.59 2.15 -2.08; O 138: -1.39 1.92 -2.11; O 103: -2.15 -1.11 2.09; Ga 13: 2.33 -2.34 -0.08; O 133: -1.71 2.30 1.73; O 121: 0.86 -3.12 -1.32; O 126: 0.25 0.38 3.47; Zn 52: 1.73 -0.90 3.04; O 87: -3.60 0.65 -0.27; O 105: 1.55 2.78 1.93; O 94: -0.96 -3.74 0.64; Ga 19: 0.30 -3.43 1.98", "about_this_form": ["Its H is bonded as at charge +1, and metals nearby trap the two further electrons. Except in Ga-rich films with no In, such forms nearly always lie over their site's form at +1 in HSE06, even with the Fermi level at the conduction edge."], "atoms": [{"line": "O 1s of atom 158", "is": "a hydroxyl's O", "neighbours_(and_how_many_O_each_metal_has)": "Zn at 1.99 Å (4 O), Zn at 2.01 Å (4 O), Zn at 2.18 Å (3 O); H at 0.992 Å", "from_the_defect_Å": 0.99, "in_the_perfect_film": "Ga at 1.81 Å (4 O), Zn at 1.85 Å (4 O), Zn at 1.91 Å (4 O)", "moved_from_there_Å": 1.89, "initial-state_shift_in_r²SCAN_eV": -0.05, "of_which_the_change_from_the_perfect_film_eV": 0.4, "shift_with_the_hole_eV": {"r²SCAN": 0.28, "LAK": 0.35, "HSE06": 0.24}}, {"line": "Ga 2p of atom 24", "is": "a metal with a share of the trapped electrons", "neighbours": "O at 1.83, 1.99 and 1.99 Å; nearest metal Zn at 2.52 Å", "from_the_defect_Å": 3.05, "in_the_perfect_film": "O at 1.81, 1.82, 1.88 and 1.93 Å; nearest metal Zn at 3.07 Å", "moved_from_there_Å": 0.34, "s_electrons_gained_in_r²SCAN": 0.13, "initial-state_shift_in_r²SCAN_eV": -0.05, "of_which_the_change_from_the_perfect_film_eV": 0.02, "shift_with_the_hole_eV": {"r²SCAN": -0.62, "LAK": -0.6, "HSE06": -0.67}}], "other_atoms_within_4_Å": {"columns": "the atom (and its neighbours), its distance from the defect in Å, its initial-state shift in r²SCAN, and the change in that from the perfect film, in eV", "rows": ["O 120 (GaZn2) 1.64 -0.07 0.22", "Zn 68 (4 O) 2.28 0.01 -0.39", "Zn 69 (3 O, was 4 O) 2.49 0.71 0.49", "Zn 54 (4 O) 2.61 0.18 0.56", "Zn 45 (4 O) 2.64 0.30 0.11", "Ga 0 (4 O) 2.77 0.14 0.08", "O 118 (Ga2Zn2) 2.85 0.46 0.01", "O 82 (Ga2Zn) 2.85 -0.16 -0.18", "Zn 63 (4 O) 2.87 -0.11 -0.01", "O 138 (Ga2Zn) 3.17 0.20 -0.19", "O 103 (GaZn2) 3.20 -0.23 0.08", "Ga 13 (5 O) 3.31 0.11 0.04", "O 133 (GaZn3) 3.35 0.01 -0.32", "O 121 (Ga2Zn2) 3.50 -0.57 0.17", "O 126 (GaZn3) 3.50 -0.02 -0.17", "Zn 52 (4 O) 3.61 -0.22 -0.02", "O 87 (Ga2Zn) 3.67 0.32 0.03", "O 105 (GaZn2) 3.72 -0.30 -0.01", "O 94 (Ga2Zn2) 3.91 0.06 0.26", "Ga 19 (4 O) 3.97 -0.31 0.03"]}, "initial-state_shifts_in_r²SCAN_of_the_cell's_89_O_other_than_a_hydroxyl's": {"mean_change_from_the_perfect_film_of_the_11_within_4_Å_eV": -0.01, "greatest_eV": {"here": 1.09, "at_the_same_sites_in_the_perfect_film": 1.09}, "number_over_+0.8_eV": {"here": 2, "at_the_same_sites_in_the_perfect_film": 2}}, "rough_addition_to_the_shifts_beside_the_defect_if_it_were_alone,_with_no_background_or_free_carriers,_as_a_point_charge_in_the_film's_calculated_static_permittivity_eV": -0.25, "mean_seconds_for_one_hole_on_16_vCPUs,_with_the_last_two_starting_from_r²SCAN's_orbitals": {"the start in PBEsol": 642, "r²SCAN": 707, "LAK": 636, "HSE06": 4056}, "run_times": ["r²SCAN ground state, with core levels and field gradients, in VASP, 2 runs (162 to 163 atoms): 551 to 699 s each on 16 vCPUs (AMD EPYC).", "single points with a core hole in r²SCAN, then LAK, then HSE06, in VASP, 2 runs (163 atoms): 4,549 to 7,538 s each on 16 vCPUs (AMD EPYC, Intel Xeon).", "LAK ground state, with core levels and field gradients, in VASP (163 atoms): 806 s on 16 vCPUs (AMD EPYC).", "HSE06 ground state, with core levels and field gradients, in VASP (163 atoms): 2,808 s on 16 vCPUs (Intel Xeon)."]}